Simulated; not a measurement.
{"formula": "La2MgNi9", "space_group": "R3m", "property": "plasma frequency and Fermi velocity", "method": {"name": "r²SCAN", "program": "The DFT code and BoltzTraP2 26.3.1", "known_error": "In our tests on 28 metals, its plasma frequencies missed the measured ones by 13% in the median and were mostly too high, most of all in the magnets Fe and FeSn, at 1.7 and 2.6 times the measured."}, "notes": ["BoltzTraP2 interpolated the bands from 132 irreducible k-points. The sums over the Fermi surface are at 300 K, without spin–orbit coupling. The plasma frequency is Drude's, unscreened. All electrons are taken to have one mean free path λ, which isn't calculated. Correlations that make electrons heavier are left out.", "These are the figures of the magnetic order that is given, and can change much with that order."], "caution": "The crystal's structure or ground state is in some doubt; see the notes after the results.", "structure": {"cell": {"a": 4.972, "c": 24.035}, "sites": [["La", "3a", 0, 0, 0], ["La", "3a", 0, 0, 0.1464], ["Mg", "3a", 0, 0, 0.2805], ["Ni", "3a", 0, 0, 0.4742], ["Ni", "3a", 0, 0, 0.6404], ["Ni", "3a", 0, 0, 0.8084], ["Ni", "9b", 0.1659, 0.8341, 0.3928], ["Ni", "9b", 0.1661, 0.8339, 0.558]], "relaxed_in": "r²SCAN", "starting_structure": "a calculated one from the Materials Project"}, "values": {"plasma_frequency_eV": 2.18, "rms_fermi_velocity_1e5_m_per_s": 1.9, "resistivity_times_mean_free_path_1e-16_ohm_m2": 21.3, "lowest_plasma_frequency_eV": 1.92, "highest_plasma_frequency_eV": 2.3, "resistivity_times_mean_free_path_along_best_axis_1e-16_ohm_m2": 20.0, "resistivity_times_mean_free_path_along_worst_axis_1e-16_ohm_m2": 24.6, "spin_polarisation_of_current_percent": -23}, "ground_state": {"method": "r²SCAN", "program": "dft", "energy_above_hull_meV_per_atom": 4, "magnetic_order": "ferromagnetic", "kind_of_order_is_decided_in_this_method": false}, "notes_on_the_results": {"notes": ["The plasma frequency is 2.30 eV in the ab plane and 1.92 along c, with a root mean square of 2.18.", "The resistivity times λ is 20.0 × 10⁻¹⁶ Ω m² in the ab plane and 24.6 along c, with a harmonic mean of 21.3.", "The mean plasma frequency is 1.35 eV for the majority spin and 1.71 eV for the minority spin, which add in squares. In these sums the two spins have 0.19 and 0.53 states per eV and atom, with root-mean-square velocities of 2.27 and 1.74 × 10⁵ m/s. With one relaxation time, the current's spin polarisation is 23%, in favour of the minority spin.", "The remaining notes are on the crystal's structure and ground state.", "The magnetic order is undecided, since the lowest states are too close to rank with confidence. DFT often gives a metal weak moments that the real one lacks, so this one's may not be real."]}, "run_times": {"this_property": ["r²SCAN single point with band energies, 3 runs (12 atoms, 512 k-points, spin-polarised): from 29 s (bands at 58 k-points) to 65 s (bands at 320 k-points) on 16 vCPUs (AMD EPYC), summing to 2.2 min.", "BoltzTraP2, band interpolation and Boltzmann transport, 2 runs (12 atoms, 19 bands): 6 s (132 irreducible k-points) and 7 s (58 irreducible k-points) on 4 vCPUs (AMD EPYC).", "Together these used 36 vCPU-minutes."]}}